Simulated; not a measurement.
{"fragment": "CH3N(CH2)CH3", "formula": "C3H8N", "face": "Co(0001)", "about": "Part of a network of reactions for the thermal atomic layer deposition of Co on itself. The slab was cut from the crystal at rev-vdW-DF2's lattice (a = 2.478, c = 4.003 Å), and is 6.0 Å thick, with its lowest 50% of atoms held. It's a magnet in rev-vdW-DF2, with up to 1.7 μB on an atom, and the learned potentials that proposed its structures take no spin. In rev-vdW-DF2's tests of this slab with Cl, CO and an adatom, a finer k-mesh than the energies' moved an energy of adsorption by up to 0.02 eV (1.2%), a wider cell (where the site was the same) by 0.01 eV (0.7%), and more held layers by 0.02 eV (0.9%), where the percentages are of those energies' mean size. r²SCAN+rVV10 makes the clean slab a stronger magnet than rev-vdW-DF2 does (1.80 μB an atom against 1.67), and can stand apart on it: counted from CH₄ and H₂, it puts a C atom 0.67 eV higher, against at most 0.13 on the pure metals without spin.", "method": "Plane-wave PAW DFT. rev-vdW-DF2 made the structures and vibrations, from starts that learned potentials proposed, and r²SCAN+rVV10, optB88-vdW and RPBE are single points on those structures. optB88-vdW is close kin to rev-vdW-DF2, so their agreement shows little, and RPBE has no dispersion, so it binds large fragments too weakly. A star marks what is adsorbed. Each fragment is alone in its cell on a clean face, where a film that grows is crowded and rough. Energies are electronic, with no zero-point energy unless they say so. The slab is Co64, with its lowest 32 atoms held, in a cell of 0.85 nm² by 22.5 Å, with a dipole correction. Its k-mesh is 2×2 shifted for structures and 3×3 shifted for energies, which are extrapolated from a Gaussian smearing of 0.2 eV. Each energy had a search for lower electronic states. rev-vdW-DF2's also tested for a magnet, and the other methods have spin only where it found one. Free molecules and solids were relaxed in rev-vdW-DF2 too, in cells and meshes of their own, and each method has one cutoff for them and the slab. Atoms count as bonded within 1.22 times the sum of their covalent radii plus 0.1 Å, and hollows of different stacking aren't told apart. Wavenumbers are with the slab held still, so by the reduced mass the stretch of a bond to one of its atoms is too low, by up to about half where that atom is much the lighter.", "search": "The learned potential PET-MAD relaxed 112 starts, which were made by docking it at random sites. It then tried 64 changes to the lowest. Another learned potential relaxed 144 more starts. DFT relaxed 3 of the proposed structures.", "known_errors": ["Against 9 binding energies of H, O and small molecules on Ru, Rh and Ir, derived from measurements, the mean absolute error was 0.33 eV (29% of the mean size) in rev-vdW-DF2, 0.49 (43%) in r²SCAN+rVV10, 0.33 (29%) in optB88-vdW and 0.29 (25%) in RPBE. In rev-vdW-DF2, all of them were too strong. RPBE's error is mostly that of NH₃ and two alkanes, which it binds too weakly or not at all. In rev-vdW-DF2, 7 differences between them of over 0.2 eV (0.61 on average) were 25% off, and 100% had the right sign. So rev-vdW-DF2 missed our pass mark (0.2 eV and 25%, with differences under 50% off and 85% right in sign). Trends between faces are barely tested. No measured case had a halogen, a precursor or a large ligand, or was on Mo or a compound.", "A random 75 early fragments were searched again, about three times as hard and from another seed. In rev-vdW-DF2 that found a state over 0.1 eV lower (3% of a mean formation energy) in 6 of them, by at most 0.8 eV. The larger ones among them had had about 50 to 65 starts on PET-MAD, where later ones have 112."], "formation_energy_eV": {"reaction": "3 CH4(g) + NH3(g) → CH3N(CH2)CH3* + 3.5 H2(g)", "rev-vdW-DF2": 2.03, "r²SCAN+rVV10": 2.25, "optB88-vdW": 2.05, "RPBE": 3.85, "range": "1.82 eV, 72% of their mean size (0.22 eV without RPBE)", "signs": "agree"}, "in_rev-vdW-DF2": {"bonded": "C to 3 Co; N to 1 Co", "bonds_to_the_slab_Å": {"C1–Co(s)": [2.14, 2.14, 2.27], "N4–Co(s)": [2.03]}, "own_bonds_Å": {"C1–N4": 1.47, "N4–C5": 1.47, "N4–C9": 1.47}, "bader_charge_e": -0.22, "bader_charges_e": {"C1": -0.06, "N4": -0.96, "C5": 0.3, "C9": 0.3}, "work_function_eV": {"clean": 5.21, "with_it": 3.87}, "d_band_centre_of_the_bonded_atoms_when_clean_eV": -1.39, "moment_of_the_cell_μB": {"clean": 106.89, "with_it": 105.99}, "largest_move_of_a_slab_atom_Å": 0.15, "wavenumbers_cm-1": "80 97 144 185 213 257 268 311 395 431 467 480 778 945 995 1050 1068 1077 1145 1222 1223 1306 1378 1404 1407 1422 1427 1438 2750 2803 2881 2883 2948 2950 3018 3019", "structure_Å": "C1 0.00 0.00 1.71; H2 -0.92 0.51 2.10; H3 -0.02 -1.04 2.11; N4 1.22 0.70 2.15; C5 2.15 -0.15 2.91; H6 3.12 0.37 3.00; H7 1.74 -0.37 3.91; H8 2.32 -1.09 2.37; C9 0.94 1.94 2.91; H10 0.55 1.69 3.91; H11 0.20 2.55 2.37; H12 1.87 2.52 3.00; Co(s) 0.13 -1.34 0.05; Co(s) -1.10 0.79 0.05; Co(s) 1.42 0.82 0.14"}, "run_times": ["a search for a fragment's poses with the learned potential PET-MAD (76 atoms): 554 s on 16 vCPUs (AMD EPYC).", "relaxations with a learned potential, and not DFT (76 atoms): 18 s on one shared H100.", "rev-vdW-DF2 relaxation of a slab, 4 runs (64 to 76 atoms): 82 to 595 s each on 16 vCPUs (AMD EPYC, Intel Xeon).", "rev-vdW-DF2 single point on a slab, with a search for lower electronic states, 3 runs (64 to 76 atoms): 138 to 294 s each on 16 vCPUs (AMD EPYC, Intel Xeon).", "r²SCAN+rVV10 single point on a slab, with a search for lower electronic states, 2 runs (64 to 76 atoms): 241 to 458 s each on 16 vCPUs (AMD EPYC).", "optB88-vdW single point on a slab, with a search for lower electronic states, 2 runs (64 to 76 atoms): 277 to 449 s each on 16 vCPUs (Intel Xeon).", "RPBE single point on a slab, with a search for lower electronic states, 2 runs (64 to 76 atoms): 124 to 331 s each on 16 vCPUs (AMD EPYC, Intel Xeon).", "rev-vdW-DF2 force constants of an adsorbate by finite differences in the DFT code, 2 runs (76 atoms): 693 to 791 s each on 16 vCPUs (AMD EPYC)."]}